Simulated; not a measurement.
{"formula": "Y3AsSe6", "space_group": "Cmc2_1", "property": "spin–orbit splittings at the band edges", "method": {"name": "r²SCAN with spin–orbit coupling", "program": "dft", "known_error": "In our tests on 11 semiconductors with no atom heavier than tellurium, r²SCAN's split-off energies were typically 5% under the measured ones (in Carrier and Wei, arXiv:cond-mat/0403409), while its gaps are usually too narrow, and its spin splittings have had only one test against measurement (Sakano et al., arXiv:1205.3005)."}, "notes": ["The bands, and so the gap, were made self-consistent with spin–orbit coupling, with no atom moved.", "Coordinates of k are in the reciprocal axes of the conventional cell.", "The remaining notes are on the crystal's structure and ground state.", "The gap in r²SCAN+rVV10 is typically 20 to 30% too narrow, by our tests."], "values": {"r²SCAN_gap_without_the_coupling_eV": 1.26, "r²SCAN_gap_with_the_coupling_eV": 1.23, "valence_top_at": "near k = (0.12, 1, 0.25)", "conduction_bottom_at": "zone-boundary point k = (0, 1, 0)", "valence_spin_splitting_meV": 36, "conduction_spin_splitting_meV": 0, "conduction_spin_splitting_coefficient_α_eV_Å": 0.07}, "structure": {"cell": {"a": 11, "b": 13.774, "c": 6.877}, "sites": [["Y", "4a", 0, 0.0953, 0], ["Y", "8b", 0.1812, 0.4008, 0.1063], ["As", "4a", 0, 0.3199, 0.6234], ["Se", "4a", 0, 0.266, 0.2613], ["Se", "4a", 0, 0.4881, 0.8652], ["Se", "8b", 0.1625, 0.2385, 0.8058], ["Se", "8b", 0.1654, 0.0334, 0.3002]], "relaxed_in": "r²SCAN+rVV10", "starting_structure": "a calculated one from the Alexandria database"}, "ground_state": {"method": "r²SCAN+rVV10", "program": "dft", "energy_above_hull_meV_per_atom": 70, "magnetic_order": "none"}, "notes_on_the_results": {"notes": ["Without the coupling, neither edge is a threefold level that lies clear of the other bands, so no split-off energy is given.", "Spins at the valence edge: the band's two branches lie 36 meV apart, with their spins along [0 1 0]. The edge is a valley away from the k-points at which time reversal makes them meet, so it has no linear coefficient. Of such points the band comes nearest to the edge at the zone-boundary point k = (0, 1, 0), 5.5 meV lower, near which its branches part by 2αk, with α of 0.17 eV Å along [1 0 0] and next to nothing across it.", "Spins at the conduction edge: the band's two branches lie within 1 meV of each other. Near the zone-boundary point k = (0, 1, 0) they part by 2αk, with a linear coefficient α of 0.07 eV Å along [0 1 0], under 0.05 along [1 0 0], and next to nothing at right angles to both. The spins circle round the point at right angles to k, in Rashba's pattern. Their component along any one axis makes up at most 78% of their squared length, with each direction of k weighted by its splitting squared. Rashba's pattern makes up 91% of the spins' squared length, with the same weights."]}, "run_times": {"this_property": ["r²SCAN single point (20 atoms, 24 k-points): 33 s on 4 vCPUs (Intel Xeon).", "r²SCAN single point (20 atoms, 90 k-points): 36 s on 16 vCPUs (Intel Xeon).", "r²SCAN single point with band energies, 2 runs (20 atoms, 24 k-points): 34 s (bands at 30 k-points) and 60 s (bands at 48 k-points) on 16 vCPUs (Intel Xeon).", "r²SCAN single point with band energies (20 atoms, 24 k-points, bands at 11 k-points): 47 s on 4 vCPUs (Intel Xeon).", "r²SCAN+SOC single point with band energies (20 atoms, 24 k-points, with a search for the band edges over many further k-points): 5.6 min on 16 vCPUs (Intel Xeon).", "Together these used 2.2 vCPU-hours."]}}